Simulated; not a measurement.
{"film": "amorphous In–Zn oxide (In:Zn = 2:1)", "defect": "an oxygen vacancy", "method": "Plane-wave PAW DFT in VASP 6.6.1, with the potentials In_d, Ga_d_GW, Zn, O and H, at 450 eV, in a periodic amorphous cell of about 72 metal atoms, made self-consistent at the one k-point (¼, ¼, ¼). Each run begins with a rough one in PBEsol, which in a charged cell gives a BRMIX warning, as it starts from neutral atoms. Every run is a single point at a structure that r²SCAN relaxed in our DFT code, in a cell that a learned potential had quenched. A defect's structure is a minimum from a search about one site. It needn't be the lowest there, nor its charge the stable one. The cell has one defect for about 100 O, and a uniform background cancels any charge. Its O are matched to the perfect film's by the least movement, which also names any vacant site, and a distance from the defect is from the nearest of that site and its H. The O K edge is the absorption of X-rays by one O's 1s electron, in the dipole approximation, as the mean of three polarisations. The cell is made self-consistent, without spin, with a whole 1s electron or half of one taken from that O and from the cell, in the meta-GGA r²SCAN or LAK. With that density held, the empty levels are found at four special k-points. A line's energy is its level, plus the cost in total energy of the whole hole in the same functional, plus one constant for each method, which puts crystalline ZnO's highest peak at 537.6 eV, the median of seven published spectra, which span 1.1 eV. Lines are Gaussians, 1 eV wide at half height, and there are no vibrations or excitations of a second electron. Everything is for 528 to 548 eV. The edge is where the cross-section first reaches 0.25 Mb, the mean energy is weighted by it, and a peak is a maximum that stands out by 3% of the highest. An initial-state shift is the depth of r²SCAN's 1s level with no hole, less the mean in the perfect cell. For that, the levels of the half of the atoms that lie furthest from the defect are aligned with the perfect cell's. The O is the hydroxyl's, or at a vacancy the one within 4 Å whose level the vacancy changes most, up or down. It's compared with the O at the same site of the perfect film. A film's spectrum would be the mean over all its O. In, Ga and Zn count as bonded to O within 2.65, 2.35 and 2.5 Å, and to H within 2.45, 2.2 and 2.25, and H to O within 1.3.", "film's_making": "The film is modelled by 8 cubic, periodic and stoichiometric cells of 168 atoms, with no surface and no hydrogen of their own. A learned potential cooled each from a melt, at 30 K/ps from 1,900 to 700 K, at no pressure. Most compositions were cooled more slowly, but those like this one then tend to crystallise. r²SCAN relaxed the cells to zero pressure, though a cube keeps a shear stress of about 1 GPa, and aged them: it put a vacancy (neutral, and +2) or a proton at each O, or a hydride beside each metal atom, relaxed, undid that and relaxed again, and kept any form that was over 0.04 eV lower with no O–O or metal–metal bond. A wider search can still find lower ones. A sputtered or ALD film isn't made so, and its structure may differ.", "known_errors": "At three sites in r²SCAN with a whole hole, a 3×3×3 mesh in place of the four k-points changed the cross-section by 1% on average, and moved the edge and peaks by at most 0.1 eV, though a faint peak can come or go. No larger cell was tried, and no second code has repeated a spectrum.", "lab_check": "Six measured peaks of crystalline β-Ga₂O₃, In₂O₃ and Mg(OH)₂ were compared with our nearest ones. On the scale that we had fixed beforehand, from the highest peaks of ZnO and MgO, r²SCAN's with a whole hole were 1.0 eV off on average, or 30% of the peaks' spacing, which misses our bar of 15%. That matched different peaks of MgO, so after seeing the spectra we set the scale here on ZnO alone. On it the miss is 0.5 eV (15%) with a whole hole in either functional, which is no fresh test. Half a hole does as well on the oxides, but gives no separate first peak in the hydroxide. The heights weren't checked, and we found no measured spectrum of a film like these or of a defect.", "series": "O K edges: oxygen vacancies in amorphous In–Zn oxide (In:Zn = 2:1)", "cell": {"name": "cell 8, site 105", "atoms_with_no_defect": "In48 Zn24 O96", "side_Å": 13.08, "film's_density_g/cm³": 6.48}, "charge": "0", "metals_about_the_vacant_site_in_the_perfect_film": "In4", "atoms_within_4_Å_of_the_defect_or_described_below,_by_their_numbers_in_this_cell,_xyz_in_Å": "the vacant site: 0.00 0.00 0.00; In 2: -0.25 -1.45 -1.36; In 10: -1.24 1.29 0.92; O 160: 0.62 0.63 2.18; O 142: 1.65 -1.70 -0.47; In 42: 2.24 -0.29 1.06; O 153: -0.45 0.33 -2.46; O 124: 2.26 1.09 -0.47; In 20: 0.57 1.96 -1.54; O 122: -2.34 -1.52 -0.68; O 85: -2.06 -0.33 2.08; O 157: 0.10 -2.22 2.40; In 33: -1.94 -2.40 1.28; O 149: -2.89 1.61 -0.51; O 82: -0.51 -3.38 -0.06; In 18: -0.47 -0.58 3.61; In 45: 1.43 -3.39 0.90; In 3: -3.51 0.05 -1.74", "about_this_form": ["In r²SCAN this form's highest filled level lies over the conduction edge or within 0.3 eV of it, so in a larger cell the band may take its electrons.", "The film doesn't go back once this defect is undone, so its changes include a lasting rearrangement."], "O": "atom 142", "is": "the most changed O within 4 Å", "neighbours_(and_how_many_O_each_metal_has)": "In at 2.11 Å (5 O), In at 2.16 Å (5 O), In at 2.19 Å (6 O), In at 2.31 Å (6 O)", "from_the_defect_Å": 2.42, "in_the_perfect_film": "In at 2.14 Å (6 O), In at 2.14 Å (6 O), In at 2.16 Å (6 O), In at 2.26 Å (6 O)", "moved_from_there_Å": 0.27, "initial-state_shift_in_r²SCAN_eV": 0.27, "of_which_the_change_from_the_perfect_film_eV": 0.75, "absorption_in_the_perfect_film": {"cross-section_in_Mb_at_every_0.5_eV_from_528_eV": {"r²SCAN, whole hole": "0.00 0.00 0.00 0.00 0.02 0.05 0.11 0.21 0.38 0.67 0.92 0.98 0.79 0.52 0.41 0.46 0.56 0.64 0.69 0.70 0.78 0.93 1.00 0.98 0.89 0.70 0.56 0.51 0.43 0.33 0.26 0.22 0.22 0.23 0.24 0.23 0.22 0.23 0.25 0.29 0.33", "r²SCAN, half a hole": "0.00 0.00 0.01 0.02 0.05 0.09 0.16 0.27 0.47 0.72 0.89 0.98 0.84 0.57 0.49 0.55 0.63 0.68 0.68 0.73 0.89 1.06 1.15 1.21 1.14 0.95 0.82 0.72 0.56 0.41 0.33 0.30 0.30 0.29 0.27 0.26 0.26 0.27 0.30 0.34 0.35", "LAK, whole hole": "0.00 0.00 0.00 0.01 0.02 0.05 0.11 0.21 0.38 0.67 0.90 0.95 0.77 0.51 0.41 0.46 0.54 0.61 0.66 0.67 0.75 0.89 0.94 0.92 0.86 0.69 0.55 0.50 0.43 0.33 0.26 0.23 0.22 0.23 0.24 0.23 0.22 0.23 0.25 0.30 0.34"}, "peaks_in_eV_(and_Mb)": {"r²SCAN, whole hole": "533.4 (0.99), 539.0 (1.00)", "r²SCAN, half a hole": "533.5 (0.98), 539.6 (1.21)", "LAK, whole hole": "533.3 (0.96), 539.0 (0.94)"}, "edge_eV": {"r²SCAN, whole hole": 531.65, "r²SCAN, half a hole": 531.44, "LAK, whole hole": 531.66}, "mean_energy_eV": {"r²SCAN, whole hole": 538.25, "r²SCAN, half a hole": 538.43, "LAK, whole hole": 538.27}}, "absorption_with_the_defect": {"cross-section_in_Mb_at_every_0.5_eV_from_528_eV": {"r²SCAN, whole hole": "0.00 0.00 0.00 0.00 0.01 0.03 0.12 0.33 0.63 0.81 0.90 0.89 0.76 0.69 0.65 0.55 0.48 0.54 0.65 0.67 0.61 0.64 0.77 0.84 0.79 0.66 0.54 0.48 0.44 0.35 0.29 0.27 0.27 0.26 0.24 0.23 0.26 0.26 0.27 0.29 0.32", "r²SCAN, half a hole": "0.00 0.00 0.00 0.01 0.04 0.09 0.22 0.46 0.71 0.89 0.98 0.90 0.82 0.82 0.72 0.61 0.61 0.70 0.76 0.71 0.69 0.79 0.94 1.03 0.97 0.82 0.71 0.65 0.51 0.40 0.35 0.35 0.33 0.30 0.28 0.29 0.28 0.29 0.29 0.31 0.37", "LAK, whole hole": "0.00 0.00 0.00 0.00 0.01 0.04 0.13 0.34 0.62 0.77 0.86 0.85 0.75 0.69 0.64 0.54 0.47 0.52 0.62 0.64 0.59 0.61 0.73 0.79 0.76 0.64 0.52 0.47 0.43 0.36 0.29 0.27 0.26 0.25 0.24 0.23 0.25 0.26 0.27 0.29 0.33"}, "peaks_in_eV_(and_Mb)": {"r²SCAN, whole hole": "533.2 (0.92), 537.3 (0.68), 539.5 (0.84)", "r²SCAN, half a hole": "533.0 (0.98), 537.0 (0.76), 539.6 (1.03)", "LAK, whole hole": "533.2 (0.88), 537.3 (0.65), 539.6 (0.79)"}, "edge_eV": {"r²SCAN, whole hole": 531.35, "r²SCAN, half a hole": 531.09, "LAK, whole hole": 531.31}, "mean_energy_eV": {"r²SCAN, whole hole": 538.08, "r²SCAN, half a hole": 538.11, "LAK, whole hole": 538.09}}, "change_from_the_perfect_film_eV": {"edge": {"r²SCAN, whole hole": -0.29, "r²SCAN, half a hole": -0.35, "LAK, whole hole": -0.35}, "mean energy": {"r²SCAN, whole hole": -0.16, "r²SCAN, half a hole": -0.32, "LAK, whole hole": -0.18}}, "run_times": ["r²SCAN ground state, with core levels and field gradients, in VASP, 2 runs (167 to 168 atoms): 717 to 753 s each on 16 vCPUs (AMD EPYC).", "r²SCAN single point with a core hole, and its absorption at that density, in VASP, 2 runs (167 to 168 atoms): 1,880 to 3,240 s each on 16 vCPUs (AMD EPYC, Intel Xeon).", "r²SCAN single point with half a core hole, and its absorption at that density, in VASP, 2 runs (167 to 168 atoms): 1,676 to 2,104 s each on 16 vCPUs (AMD EPYC, Intel Xeon).", "LAK single point with a core hole, and its absorption at that density, in VASP, 2 runs (167 to 168 atoms): 1,604 to 2,065 s each on 16 vCPUs (Intel Xeon).", "LAK ground state, with core levels and field gradients, in VASP, 2 runs (167 to 168 atoms): 877 to 1,007 s each on 16 vCPUs (AMD EPYC)."]}